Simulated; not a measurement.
{"formula": "RuSe2", "space_group": "Pa-3", "property": "an insulator's quasiparticle gap, as photoemission measures it", "method": {"name": "G₀W₀, starting from the crystal as relaxed in r²SCAN", "program": "dft", "settings": {"start": "r²SCAN"}, "as_run": ["G₀W₀ from r²SCAN, by the DFT code, on the structure that r²SCAN relaxed in the DFT code, with the screening's full dependence on frequency and without spin–orbit coupling or phonons."], "by_quantity": ["band gap, least direct gap: G₀W₀ from r²SCAN"], "in_general": "One step of many-body perturbation theory corrects a starting functional's band edges for screened exchange and correlation. Excitons, phonons and spin–orbit coupling, which usually lower absorption edges, are left out. Started from r²SCAN it averaged 0.1 eV above 24 simple solids' measured gaps, and started from HSE06 0.3, scattering by 0.2. Those tests extrapolated the basis, where this calculation takes the DFT code's correction for it, and their errors needn't hold where compact d or f levels form a band edge. The DFT code calculates the quasiparticle levels. Our own scripts extrapolate them in k-points, apply the DFT code's correction for the incomplete basis, interpolate the corrections onto the crystal's denser bands, and for heavy atoms may estimate spin–orbit coupling from its effect in r²SCAN."}, "notes": ["G₀W₀ from r²SCAN, by the DFT code, on the structure that r²SCAN relaxed in the DFT code, with the screening's full dependence on frequency and without spin–orbit coupling or phonons."], "caution": "Some of these results are doubtful; see the notes after them.", "values": {"band_gap_by_G₀W₀_from_r²SCAN_in_eV": 0.75, "least_direct_gap_by_G₀W₀_from_r²SCAN_in_eV": 1.0, "excess_of_the_least_direct_gap_over_the_band_gap_by_G₀W₀_from_r²SCAN_in_eV": 0.25}, "structure": {"cell": {"a": 5.971}, "sites": [["Ru", "4a", 0, 0, 0], ["Se", "8c", 0.3803, 0.3803, 0.3803]], "relaxed_in": "r²SCAN", "starting_structure": "a measured one from the Crystallography Open Database"}, "notes_on_the_results": {"notes": ["Band gap by G₀W₀: 0.75 eV, indirect, from a point near k = (0.41, 0, 0) to Γ. The least direct gap is 1.00 eV, at Γ. Here k is in the reciprocal axes of the conventional cell.", "In r²SCAN, G₀W₀'s two edge states lie 0.50 eV apart. With bare exact exchange in place of r²SCAN's exchange and correlation they would lie 6.4 eV apart, so screening takes back 5.7 eV. The quasiparticles' weights Z are 0.73 at the top and 0.79 at the bottom.", "Convergence: 64 k-points, with the screening and the empty bands cut off at 100 eV, give an unconverged 0.32 eV between the final edge states. Extrapolating the mesh, from 32 and 64 points, changes that by 0.00 eV. The DFT code's own correction for the incomplete basis, taken from two further runs on that finer mesh, one without it and one with it and with the program's own choice of bands and screening cutoff, changes those states' separation by +0.42 eV. An edge lies between the mesh's points, where the correction is interpolated. The numerical error is about ±0.25 eV, mostly from the basis. That error's share from the basis isn't measured for this crystal, but is taken as 40% of the correction, and at least 0.25 eV.", "The compact d levels of Ru converge very slowly with the basis in GW, so where they form a band edge, the gap rests on the DFT code's correction for that basis, and may be off by a few tenths of an eV. But its accuracy isn't established for Ru, where the error may be larger. Spin–orbit coupling changes r²SCAN's gap by under 0.02 eV."], "on_the_method": {"caveats": ["The compact d levels of Ru converge very slowly with the basis in GW, so where they form a band edge, the gap rests on the DFT code's correction for that basis, and may be off by a few tenths of an eV. But its accuracy isn't established for Ru, where the error may be larger.", "An edge lies between the mesh's points, where the correction is interpolated. The numerical error is about ±0.25 eV, mostly from the basis. That error's share from the basis isn't measured for this crystal, but is taken as 40% of the correction, and at least 0.25 eV."], "uncertainty_of_the_calculation": {"band gap": "0.25 eV"}}}, "run_times": {"this_calculation": ["G₀W₀@r²SCAN quasiparticle energies with their ground state (12 atoms, 32 k-points, 579 bands, 100 eV screening cutoff): 31 s on 4 vCPUs (Intel Xeon).", "G₀W₀@r²SCAN quasiparticle energies with their ground state (12 atoms, 4×4×4 k-mesh, 579 bands, 100 eV screening cutoff): 24 s on 16 vCPUs (Intel Xeon).", "G₀W₀@r²SCAN quasiparticle energies without the basis correction, with their ground state (12 atoms, 4×4×4 k-mesh, 579 bands, 100 eV screening cutoff): 31 s on 16 vCPUs (AMD EPYC).", "G₀W₀@r²SCAN quasiparticle energies with the basis correction, with their ground state (12 atoms, 4×4×4 k-mesh, 399 bands, 100 eV screening cutoff): 33 s on 16 vCPUs (AMD EPYC).", "r²SCAN single point with band energies, 2 runs (12 atoms, 108 k-points): 4 s (bands at 2 k-points) and 8 s (bands at 7 k-points) on 4 vCPUs.", "r²SCAN+SOC single point with band energies (12 atoms, 5×5×5 k-mesh, with a search for the band edges over many further k-points): 9 s on 16 vCPUs (AMD EPYC).", "Together these used 29 vCPU-minutes."]}}